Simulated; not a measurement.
{"formula": "RbPbScF6", "space_group": "Imma", "property": "band gap", "method": {"name": "HSE06, without phonons or spin–orbit coupling, but for the values that name the coupling", "program": "dft", "known_error": "In our tests on ten halides of Tl or Pb, HSE06 without spin–orbit coupling missed the measured gap by 0.3 eV on average, either way."}, "notes": ["The change that spin–orbit coupling makes to the gap is from HSE06 made self-consistent with it.", "In our tests on five halides of Tl or Pb, HSE06's gap with the coupling was 0.4 to 1.0 eV narrower than the measured one.", "Coordinates of k are in the reciprocal axes of the conventional cell."], "values": {"band_gap_eV": 5.51, "gap_type": "direct", "valence_top_at": "zone-boundary point k = (0, 0, 1)", "conduction_bottom_at": "zone-boundary point k = (0, 0, 1)", "least_direct_gap_eV": 5.51, "band_gap_with_spin_orbit_eV": 5.15, "least_direct_gap_with_spin_orbit_eV": 5.15}, "structure": {"cell": {"a": 7.733, "b": 7.927, "c": 10.601}, "sites": [["Rb", "4e", 0, 0.25, 0.594], ["Pb", "4a", 0, 0, 0], ["Sc", "4c", 0.25, 0.25, 0.25], ["F", "4e", 0, 0.25, 0.1887], ["F", "4e", 0, 0.25, 0.8732], ["F", "16j", 0.2165, 0.0734, 0.3816]], "relaxed_in": "r²SCAN", "starting_structure": "a calculated one from the Alexandria database"}, "ground_state": {"method": "r²SCAN", "program": "dft", "energy_above_hull_meV_per_atom": 52, "band_gap_eV": 4.59, "band_gap_with_spin_orbit_eV": 4.24, "magnetic_order": "none"}, "run_times": {"this_property": ["HSE06 single point with band energies (18 atoms, 16 k-points, bands at 3 k-points): 14 s on 16 vCPUs (Intel Xeon).", "HSE06 single point (18 atoms, 16 k-points): 12 s on 16 vCPUs (Intel Xeon).", "HSE06+SOC single point (18 atoms, 16 k-points): 1.7 min on 16 vCPUs (Intel Xeon).", "Together these used 34 vCPU-minutes."]}}